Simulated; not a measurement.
{"formula": "SrSc2F8", "space_group": "C2/m", "property": "point defect", "of": {"defect": "Hf on Sc's site"}, "method": {"name": "r²SCAN supercell at one k-point, searched from several starting structures in PBEsol, relaxed in VASP, given its energies by single points in our DFT code, corrected for its size, and set against HSE06's band edges", "program": "VASP 6.6.1 for the supercells' structures, with our DFT code for their energies, our DFT code for the band edges and the permittivity, and pydefect 0.10.1 for the correction", "known_error": "Twenty donors' levels were 0.15 eV from measured ones on average, but the seven deeper than 0.1 eV were 0.4 off and the worst 1.4; formation energies were 0.5 eV off for Schottky and Frenkel pairs, nearly all in halides, and a like calculation of neutral oxygen vacancies was 0.8 eV off. All those tests but the oxygen vacancies' had VASP's energies for the supercells, and not our DFT code's. The cells weren't relaxed again in our DFT code, which would usually change the energies only slightly. A capture's relaxation and emission peak are more sensitive to that."}, "notes": ["Charges from +1 to −1 were calculated, in a supercell of 66 atoms whose images lie 9.5 Å apart. There, at one mean-value k-point, away from Γ, VASP relaxed ten defect structures with PBEsol, and then, with r²SCAN, the best at each charge that the defect held. A relaxation stops, often at its first step in the second functional, once it is predicted to gain under 4 meV more in the first or 8 meV in the second, and that gain is counted. One that runs out of steps may have up to 50 meV left. The size correction (after Kumagai and Oba) uses a static permittivity of 10.9 to 13.7 by axis.", "Spin–orbit coupling is left out, though it is strong in the 5d shell of Hf, so any level or spin that involves that shell is less sure.", "The remaining notes are on the crystal's structure and ground state.", "The gap of a halide in r²SCAN is typically 25 to 35% too narrow, by our tests."], "caution": "Some of these results are doubtful; see the notes after them.", "structure": {"cell": {"a": 6.547, "b": 9.784, "c": 4.026, "beta": 100.07}, "sites": [["Sr", "2a", 0, 0, 0], ["Sc", "4h", 0, 0.3237, 0.5], ["F", "4g", 0, 0.2593, 0], ["F", "4i", 0.3928, 0, 0.2216], ["F", "8j", 0.1894, 0.1388, 0.5674]], "relaxed_in": "r²SCAN", "starting_structure": "a calculated one from the Alexandria database"}, "values": {"host_band_gap_eV": 8.1, "stable_charges": [1, 0], "further_charges_may_be_stable": true, "transition_levels": [{"charges": "+1/0", "above_valence_band_eV": 6.53, "below_conduction_band_eV": 1.57, "kind": "electron localised at the defect"}], "formation_energy_with_fermi_level_at_valence_band_top_eV": {"+1": -6.48, "0": 0.05}, "formation_energy_with_fermi_level_in_mid_gap_eV": -2.43, "growth_for_these_energies": {"favours_the_defect": "most", "chemical_potentials_from_elements_at_0_K_eV": {"Hf": 0.0, "Sc": -1.56}, "in_equilibrium_with": ["the phases into which the crystal would decompose, in its place", "elemental Hf", "solid ScF₃ from the Materials Project", "solid Sr₂ScF₇ from the Materials Project", "solid Sr₅Hf₃F₂₂ (structure by analogy)"]}, "unpaired_electrons": {"+1": 0, "0": 1}, "capture_of_a_carrier": {"charge_before": 0, "captures": "hole", "zero_phonon_line_eV": 6.53, "relaxation_energy_eV": 1.44, "mean_phonon_energy_meV": 55, "huang_rhys_factor": 26.2, "classical_barrier_to_nonradiative_capture_eV": 4.5, "emission_peak_if_radiative_eV": 5.09, "emission_width_at_300_K_eV": 0.75}}, "ground_state": {"method": "r²SCAN", "program": "our DFT code", "energy_above_hull_meV_per_atom": 13, "magnetic_order": "none"}, "notes_on_the_results": {"notes": ["Aligned by the mean electrostatic potential, HSE06's valence-band top lies 1.06 eV below r²SCAN's, and its conduction-band bottom 0.77 eV above r²SCAN's, whose gap is 6.28 eV with the supercell's settings. Unless it is said below, a deep level stays put while those edges move, so its depth changes by that edge's shift.", "The formation energies and levels are from single points in our DFT code with r²SCAN, at the same k-point, on the structures that VASP relaxed: the perfect cell's and the defect's at a charge of +1, and also as the trapped electron distorts it. The elements' energies are our DFT code's too, as the chemical potentials are. The structures, the spins, the orbitals that decide which states count and the relaxation that follows a capture are VASP's. So are r²SCAN's own gap and band edges above, and the energy by which the perfect crystal traps a carrier, which therefore compares only roughly with the energies here. Any other structure's energy is VASP's, plus the two codes' difference at the nearest of those charges.", "At the level (+1/0) the electron is localised on a single Sc (one with 8 F neighbours). Its energy is taken from the orbital that it fills, in the distorted cell with that orbital empty, since r²SCAN would spread it out, and moves with the conduction-band bottom from r²SCAN to HSE06. It isn't known whether the defect can turn negative, since no starting structure put a second electron into the first one's distortion.", "At a charge of +1, it has 8 F at 2.07 to 2.13 Å, where Sc had 8 F at 2.11 to 2.18 Å. At a charge of 0 the defect has the localised electron. 94% of its orbital is on one Sc. The Sc's 8 bonds to F, of 2.09 to 2.19 Å, lengthen by between 0.08 and 0.13 Å.", "These energies put the crystal 13 meV per atom above its competing phases of other formulas, which is within the functional's error, so it is taken as level with them, which narrows the chemical potentials' range or fixes them.", "At a charge of 0 the defect can capture a hole from the valence-band top, which frees 6.53 eV. The atoms then move, by 2.3 amu^½ Å in mass-weighted distance, and give 1.44 eV to phonons, so the emission peaks at 5.09 eV. Of that relaxation, 0.57 eV is the correction for the cell's size, mostly for the ions' polarisation beyond it. The motion and its forces are only those within the cell. By the forces that set off that motion, the phonons' mean energy is 55 meV, and so the Huang–Rhys factor is 26. That makes the band 0.66 eV wide at half its height in the cold, and 0.75 eV at 300 K. The two states' parabolas cross 4.5 eV up, which is the classical barrier to capture without light. Any error in HSE06's gap passes into these energies. Stiff modes rule the phonons' mean energy, so the Huang–Rhys factor is a lower bound. This isn't the light of a transition within Hf's own d or f shells, which wasn't calculated. The hole is taken from its band's edge, though by this method it first traps itself in this crystal, by 1.87 eV, which would lower the zero-phonon line by as much. In our tests in GaN, this method's emission peaks were 0.15 to 0.9 eV too low.", "Where Hf has a partly filled d or f shell, its levels are less sure, since r²SCAN misplaces such a shell. At a charge of −1 the extra electrons spread widely from each of the search's usual starting structures that settled in PBEsol, whose conduction band lies too low. A DX centre isn't ruled out.", "By this method an electron also traps itself in the perfect crystal, by 1.24 eV, so no more than the rest of its depth binds it to the defect.", "F₂ is taken as no richer than at 1000 K and 1 bar, and all else is at 0 K. With the Fermi level less than 6.48 eV above the valence-band top its energy is below zero, so it would form until it had pushed the Fermi level back.", "Only the nearest neighbours are listed, so longer bonds may be left out. HSE06 often makes so wide a gap too narrow, by a few tenths of an eV or, in the widest, by over 2 eV, so levels may lie further from one edge or both than is given, and one just inside the true gap may be missed. The edges' error also passes into the formation energies of charged states, and of those with a shallow or localised carrier."]}, "run_times": {"this_property": ["Our DFT code, r²SCAN single point (11 atoms, 80 k-points): 13 s on 4 vCPUs (Intel Xeon).", "Our DFT code, HSE06 single point with band energies (11 atoms, 45 k-points, bands at 3 k-points): 24 s on 16 vCPUs (AMD EPYC).", "Our DFT code, r²SCAN single point with band energies (11 atoms, 175 k-points, bands at 4 k-points): 20 s on 4 vCPUs (Intel Xeon).", "Our DFT code, r²SCAN DFPT Γ-point phonons, permittivity and Born charges with their ground state (11 atoms, 80 k-points, further k-points of its own for the field's response): 18 s on 16 vCPUs (AMD EPYC).", "pydefect, finite-size charge corrections, 19 runs: 2 to 4 s each on 4 vCPUs, summing to 46 s.", "Our DFT code, r²SCAN single point, 3 runs (66 atoms, 1 k-point): from 13 s to 30 s (both of those: charged cell) on 4 vCPUs (Intel Xeon), summing to 72 s.", "Our DFT code, r²SCAN single point with band energies (11 atoms, 175 k-points, bands at 16 k-points): 8 s on 4 vCPUs (Intel Xeon).", "Its runs, timed or not, include those on the perfect crystal, and any on an element, but not those behind its hull of competing phases."]}}